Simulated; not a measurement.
{"defect": "a vacancy of O", "place": "5.5 Å into the ZnO from interface 1, ZnO(11-20) under amorphous Al₂O₃", "stack": "amorphous Al₂O₃ on ZnO(11-20)", "series": ["the O vacancy in a stack of amorphous Al₂O₃ on ZnO(11-20), by its depth at interface 1, ZnO(11-20) under amorphous Al₂O₃"], "model": "The clean cell has 253 atoms and is 11.2 × 10.4 Å in the plane. It repeats 13 Å of ZnO and 12 Å of amorphous Al₂O₃, with no vacuum. The periodic stack has 13 Å of ZnO(11-20), at its own lattice, and 12 Å of amorphous Al₂O₃, with two abrupt interfaces and no hydrogen. The glass was melted and quenched between the crystal's faces, with springs to keep the crystal whole, on the learned potential NEP89, and then annealed on the learned potential PET-MAD, while a restraint kept the layers from polarising along the normal. This one was chosen from 8 that r²SCAN relaxed, by their energies, gaps, built-in fields and odd coordinations. r²SCAN aged it by keeping whichever of 210 local disturbances lowered it without ordering the glass further, and relaxed its atoms and its period. One that lowered it by 0.3 eV, at rough settings, wasn't kept. It is one model of many possible local structures. The disorder of so small a cell leaves a built-in field of about 0.7 V/nm in the film, in HSE06, which shifts its levels with depth.", "method": "Plane-wave PAW DFT in our DFT code, with waves that fade out about a cutoff of 510 eV and end at 561, the one k-point (¼, ¼, ¼) and 0.01 eV of Gaussian smearing. The meta-GGA r²SCAN and the screened hybrid HSE06 each relaxed all the atoms, at a fixed lattice. The learned potential PET-MAD, which knows no charge, relaxed 54 starts near this site and proposed 12 forms. Rough neutral single points, and then the relaxed states' orbitals, suggested which charges could be stable with the Fermi level between about 0.0 and 2.8 eV on HSE06's scale below. No charge past ±4 was tried, nor past ±2 in a cell that differs from the clean one only by an O atom or an added H. r²SCAN relaxed the likeliest forms, and some that were built by rule, with the charge +2, +1 or 0. In each charge that it held, it also relaxed any new form among the lowest two that another learned potential found from those forms and 32 or more distortions. That search had two rounds, whose starts and forms are counted together, repeats included. The second had more and other distortions, and handed up to twice as many forms to r²SCAN. HSE06 relaxed the lowest of them and further starts, with the charge +2, +1, 0 or −1. Each charge's lowest state was then solved again, in every functional, with a free spin and a search for lower electronic states. A charge counts only if it stays at the defect. Its periodic images are removed by this study's own solution of Komsa and Pasquarello's model, with a Gaussian charge and a fitted dipole between layers of calculated permittivity, lined up at the far atoms. As a check, HSE06 relaxed each state again in a cell of twice the area, without that search. A layer's band edges are calculated apart, in the same functional on a k-mesh, and lined up by the potential at its inner atoms. They are the bulk material's, and lack a thin layer's confinement, though a monolayer's are those of the lone sheet. A crystal's have r²SCAN's shift from spin–orbit coupling, which nothing else has, and a glass's lie in the tails of its bands. No energy has vibrations or temperature.", "known_errors": "Against 10 measured levels of dangling bonds at Si and SiC under SiO₂, HSE06 was 0.58 eV off on average (28% of the gap). That failed our check, as it did no better between like cases than predicting no change. On Si its +1/0 levels were on average 0.31 eV too low (28%), and its 0/−1 levels 0.13 eV too high (12%). On SiC those of a C adatom over a second-layer C, which may not be the measured centre, were 2.01 eV too high (62%). Against 46 measured levels of main-group defects in bulk crystals, placed in the middle of such stacks' channels, HSE06 gave a value for 43, and was 0.13 eV off on average (7% of the gap). That missed our marks, but beat predicting no change between like cases. Against 24 measured levels of transition metals placed likewise, HSE06 was 0.18 eV off on average (13% of the gap). That passed our check. Against 9 measured levels in insulators, which are less surely assigned, HSE06 gave a value for 7, and was 0.54 eV off on average (8% of the insulator's calculated gap), mostly too low. That missed our marks, but beat predicting no change between like cases. Against 36 measured valence offsets at insulators, HSE06 was 0.73 eV off on average (36% of their size), mostly too low. That missed our marks, but beat predicting no change between like cases. HSE06's isotropic hyperfine couplings were a median of 22% from 9 measured ones. That missed our marks, but beat predicting no change between like cases. This stack's HSE06 barrier for holes from ZnO into amorphous Al₂O₃, as a mean over its interfaces, is 0.93 eV (85%) under the median of 2 laboratories' measurements. A 4×4 k-mesh moved r²SCAN's formation energies of seven defects by up to 0.03 eV (about 1%) in a stack on Si that is 12 Å wide, and a Si vacancy's by 0.18 eV (about 5%) in one of 11 Å. The search for forms had one round unless the method says two, and it can miss a lower one, above all in a glass. After one round, a harder search put some charge over 0.1 eV lower in r²SCAN in 18 of 70 random defects, by 0.55 eV on average (19% of those formation energies) and up to 1.3. After two, a third round did so in 8 of 50 others, by 0.47 eV on average (23% of those formation energies) and up to 1.0. A state with fewer than two unpaired electrons had our DFT code's light search for lower electronic states, and its standard one lowered none of 180 such states. In 139 defects, VASP's r²SCAN levels on the same structures differed by 0.02 eV on average (0.8% of the first layer's HSE06 gap).", "notes": ["In HSE06 the valence band of amorphous Al₂O₃ reaches into the gap of ZnO, to 0.23 eV, so a level or a Fermi level under that lies in that band."], "conventions": "Edges, levels and orbitals count from each functional's own valence edge of ZnO, where that layer comes nearest to the defect. A formation energy has the Fermi level there, and exchanges atoms with O₂ molecules. Atoms keep their numbers in the clean stack. The near atoms' places count from the defect's centre, with z across the layers. Each is at its periodic image nearest that, so a bond may cross the cell's edge. An IAO charge is an atom's charge in our DFT code's intrinsic atomic orbitals. A distortion includes any shift of whole layers against each other, which so small a cell can exaggerate.", "the_site_in_the_clean_stack_in_HSE06": {"atoms": [{"atom": "O71", "bonds_angstrom": ["Zn 1.961", "Zn 1.972", "Zn 1.972", "Zn 1.982"], "bond_angles_degrees": [107.6, 108.6, 108.7, 109.5, 109.7, 112.7], "iao_charge": -1.45}], "distances_between_its_neighbours_angstrom": [3.19, 3.19, 3.2, 3.21, 3.23, 3.28]}, "band_edges_eV": {"HSE06": {"ZnO": {"valence": 0.0, "conduction": 2.52}, "amorphous Al₂O₃": {"valence": 0.23, "conduction": 5.67}}, "HISS": {"ZnO": {"valence": 0.0, "conduction": 3.44}, "amorphous Al₂O₃": {"valence": 0.15, "conduction": 6.65}}, "TASK": {"ZnO": {"valence": 0.0, "conduction": 2.21}, "amorphous Al₂O₃": {"valence": 0.03, "conduction": 6.15}}, "r²SCAN": {"ZnO": {"valence": 0.0, "conduction": 1.24}, "amorphous Al₂O₃": {"valence": 0.12, "conduction": 4.49}}, "G₀W₀ from HSE06, in the bulk crystal, on HSE06's scale, with no like correction to the defect's levels": {"known_error": "G₀W₀'s edges aren't shown to be better than the hybrids'. It has no vertex terms or vibrations, its gap of Si is 1.41 eV, or 26% over the 1.12 measured at room temperature, and a start from r²SCAN made seven crystals' gaps 6 to 15% narrower.", "ZnO": {"valence": -1.18, "conduction": 2.63}}}, "lowest held charges as the Fermi level rises through the gap of ZnO": {"HSE06": ["+2", "0"], "HISS": ["+2", "0"], "TASK": ["+2", "0"], "r²SCAN": ["+2", "0"]}, "charge_transition_levels": [{"charges": "+2/+1", "eV": {"HSE06": 1.89, "HISS": 2.47, "TASK": 0.9, "r²SCAN": 0.93}, "against ZnO": {"in the gap": ["HSE06", "HISS", "TASK", "r²SCAN"]}, "in_HSE06": {"both_charges_can_be_the_lowest": false, "mass_weighted_distortion_angstrom_root_u": 6.4, "from the edges of ZnO, eV": {"over_valence": 1.89, "under_conduction": 0.63}, "from the edges of amorphous Al₂O₃, eV": {"over_valence": 1.66, "under_conduction": 3.78}, "at the fixed atoms of charge +2": {"vertical_level_eV": 2.77, "relaxation_energy_eV": 0.88}, "at the fixed atoms of charge +1": {"vertical_level_eV": 0.6, "relaxation_energy_eV": 1.29}, "eV in a cell of twice the area": 1.9}}, {"charges": "+2/0", "eV": {"HSE06": 1.63, "HISS": 2.23, "TASK": 0.54, "r²SCAN": 0.66}, "against ZnO": {"in the gap": ["HSE06", "HISS", "TASK", "r²SCAN"]}, "in_HSE06": {"both_charges_can_be_the_lowest": true, "mass_weighted_distortion_angstrom_root_u": 12.1, "note": "The two charges differ in their bonds, so the distortion and any relaxation energy include that rebonding, which may have a barrier.", "from the edges of ZnO, eV": {"over_valence": 1.63, "under_conduction": 0.89}, "from the edges of amorphous Al₂O₃, eV": {"over_valence": 1.4, "under_conduction": 4.04}, "eV in a cell of twice the area": 1.63}}, {"charges": "+1/0", "eV": {"HSE06": 1.37, "HISS": 1.99, "TASK": 0.17, "r²SCAN": 0.38}, "against ZnO": {"in the gap": ["HSE06", "HISS", "TASK", "r²SCAN"]}, "in_HSE06": {"both_charges_can_be_the_lowest": false, "mass_weighted_distortion_angstrom_root_u": 5.7, "note": "The two charges differ in their bonds, so the distortion and any relaxation energy include that rebonding, which may have a barrier.", "from the edges of ZnO, eV": {"over_valence": 1.37, "under_conduction": 1.15}, "from the edges of amorphous Al₂O₃, eV": {"over_valence": 1.14, "under_conduction": 4.3}, "at the fixed atoms of charge +1": {"vertical_level_eV": 2.54, "relaxation_energy_eV": 1.17}, "at the fixed atoms of charge 0": {"vertical_level_eV": 0.25, "relaxation_energy_eV": 1.12}, "eV in a cell of twice the area": 1.36}}], "U = E(q+1) + E(q−1) − 2E(q), in eV, by q": {"+1": {"HSE06": -0.52, "HISS": -0.48, "TASK": -0.72, "r²SCAN": -0.55}}, "charge_states": [{"charge": "+2", "formation_energy_eV": {"HSE06": 0.64, "HISS": -0.07, "r²SCAN": 2.71}, "in_HSE06": {"net_spin_moment_mu_B": 0, "atoms": [{"atom": "Zn48", "bonds_angstrom": {"O98": 1.867, "O86": 1.885, "O96": 1.899}, "bond_angles_degrees": [117.6, 119.0, 119.0], "iao_charge": 1.42, "iao_charge_in_the_clean_stack": 1.45}, {"atom": "Zn30", "bonds_angstrom": {"O95": 1.866, "O70": 1.889, "O77": 1.902}, "bond_angles_degrees": [118.6, 118.9, 119.4], "iao_charge": 1.42, "iao_charge_in_the_clean_stack": 1.45}, {"atom": "Zn38", "bonds_angstrom": {"O93": 1.882, "O78": 1.89, "O74": 1.906}, "bond_angles_degrees": [115.3, 120.4, 120.4], "iao_charge": 1.42, "iao_charge_in_the_clean_stack": 1.45}, {"atom": "Zn33", "bonds_angstrom": {"O79": 1.891, "O76": 1.896, "O87": 1.898}, "bond_angles_degrees": [117.1, 120.5, 121.5], "iao_charge": 1.42, "iao_charge_in_the_clean_stack": 1.45}], "distances_across_the_defect_angstrom": {"Zn48–Zn38": 3.9, "Zn48–Zn30": 3.96, "Zn38–Zn33": 3.98, "Zn48–Zn33": 3.99, "Zn30–Zn38": 4.06, "Zn30–Zn33": 4.06}, "largest_move_of_a_host_atom_angstrom": {"within 5 Å": 0.5, "beyond": 0.12}, "localised_orbitals": [{"eV": 2.49, "spin": "both", "filling": 0.0, "share_on_the_near_atoms": 0.46, "largest_shares": {"Zn48": 0.06, "Zn38": 0.06, "Zn30": 0.06, "Zn33": 0.05}}, {"eV": 3.4, "spin": "both", "filling": 0.0, "share_on_the_near_atoms": 0.47, "largest_shares": {"Zn48": 0.08, "Zn38": 0.08, "Zn30": 0.06, "Zn33": 0.05}}], "included_correction_for_periodic_images_eV": 0.39, "near_atoms_angstrom": {"Zn38": [2.28, 0.8, 0.13], "Zn48": [-1.14, 0.8, 2.0], "Zn30": [-1.2, 0.87, -1.96], "Zn33": [0.01, -2.46, 0.02], "O79": [-0.95, -2.53, -1.61], "O78": [2.76, 0.04, -1.54], "O98": [0.03, -0.04, 3.19], "O95": [-0.06, 0.08, -3.2], "O76": [1.9, -2.58, 0.07], "O87": [-0.91, -2.6, 1.68], "O74": [1.86, 2.66, 0.09], "O77": [-0.95, 2.71, -1.54], "O70": [-2.87, 0.07, -1.58], "O86": [-2.83, 0.02, 1.67], "O93": [2.81, -0.02, 1.73], "O96": [-0.92, 2.67, 1.72], "Zn34": [-0.01, 3.32, 0.08]}}, "change of HSE06's formation energy in a cell of twice the area, eV": -0.01}, {"charge": "+1", "formation_energy_eV": {"HSE06": 2.53, "HISS": 2.4, "r²SCAN": 3.65}, "in_HSE06": {"net_spin_moment_mu_B": 1, "atoms": [{"atom": "Zn48", "bonds_angstrom": {"O98": 1.916, "O86": 1.94, "O96": 1.95}, "bond_angles_degrees": [109.7, 110.5, 111.4], "iao_charge": 1.24, "iao_charge_in_the_clean_stack": 1.45}, {"atom": "Zn30", "bonds_angstrom": {"O95": 1.908, "O70": 1.929, "O77": 1.938}, "bond_angles_degrees": [111.7, 112.8, 112.9], "iao_charge": 1.28, "iao_charge_in_the_clean_stack": 1.45}, {"atom": "Zn38", "bonds_angstrom": {"O93": 1.927, "O78": 1.929, "O74": 1.941}, "bond_angles_degrees": [110.2, 114.0, 114.1], "iao_charge": 1.29, "iao_charge_in_the_clean_stack": 1.45}, {"atom": "Zn33", "bonds_angstrom": {"O79": 1.918, "O76": 1.922, "O87": 1.925}, "bond_angles_degrees": [112.6, 116.0, 116.7], "iao_charge": 1.31, "iao_charge_in_the_clean_stack": 1.45}], "distances_across_the_defect_angstrom": {"Zn48–Zn38": 3.31, "Zn48–Zn30": 3.32, "Zn48–Zn33": 3.38, "Zn38–Zn33": 3.44, "Zn30–Zn33": 3.48, "Zn30–Zn38": 3.49}, "largest_move_of_a_host_atom_angstrom": {"within 5 Å": 0.16, "beyond": 0.07}, "hirshfeld_spins": {"Zn48": 0.18, "Zn30": 0.15, "Zn38": 0.14, "Zn33": 0.12}, "hyperfine_couplings_MHz": [{"atom": "Zn48", "isotope": "Zn-67", "isotropic": 99.0, "principal_values": [91.5, 91.7, 113.8]}, {"atom": "Zn38", "isotope": "Zn-67", "isotropic": 63.6, "principal_values": [57.7, 58.0, 75.2]}, {"atom": "Zn30", "isotope": "Zn-67", "isotropic": 59.0, "principal_values": [53.1, 53.2, 70.8]}, {"atom": "Zn33", "isotope": "Zn-67", "isotropic": 34.4, "principal_values": [29.5, 29.9, 43.8]}], "localised_orbitals": [{"eV": 0.99, "spin": "up", "filling": 1.0, "share_on_the_near_atoms": 0.86, "largest_shares": {"Zn48": 0.17, "Zn30": 0.14, "Zn38": 0.13, "Zn33": 0.11}}, {"eV": 2.25, "spin": "down", "filling": 0.0, "share_on_the_near_atoms": 0.75, "largest_shares": {"Zn48": 0.14, "Zn30": 0.12, "Zn38": 0.12, "Zn33": 0.1}}, {"eV": 5.35, "spin": "up", "filling": 0.0, "share_on_the_near_atoms": 0.39, "largest_shares": {"Zn33": 0.06, "Zn30": 0.06, "Zn38": 0.05, "Zn48": 0.04}}], "included_correction_for_periodic_images_eV": 0.1, "near_atoms_angstrom": {"Zn48": [-0.95, 0.65, 1.66], "Zn30": [-1.03, 0.73, -1.65], "Zn38": [1.98, 0.68, 0.12], "Zn33": [0.01, -2.14, 0.02], "O79": [-0.93, -2.53, -1.6], "O78": [2.75, 0.03, -1.53], "O98": [0.03, -0.05, 3.16], "O95": [-0.06, 0.07, -3.16], "O76": [1.88, -2.58, 0.06], "O74": [1.86, 2.61, 0.08], "O77": [-0.94, 2.66, -1.53], "O87": [-0.89, -2.6, 1.66], "O86": [-2.78, 0.01, 1.65], "O70": [-2.83, 0.05, -1.57], "O96": [-0.91, 2.6, 1.71], "O93": [2.8, -0.03, 1.71], "Zn34": [0.0, 3.28, 0.08]}}, "change of HSE06's formation energy in a cell of twice the area, eV": 0.01}, {"charge": "0", "formation_energy_eV": {"HSE06": 3.9, "HISS": 4.39, "r²SCAN": 4.03}, "in_HSE06": {"net_spin_moment_mu_B": 0, "atoms": [{"atom": "Zn48", "bonds_angstrom": {"O98": 1.971, "O86": 2.003, "O96": 2.01, "Zn30": 2.843, "Zn38": 2.86}, "iao_charge": 1.12, "iao_charge_in_the_clean_stack": 1.45}, {"atom": "Zn30", "bonds_angstrom": {"O95": 1.967, "O70": 1.995, "O77": 1.998, "Zn48": 2.843}, "bond_angles_degrees": [94.6, 95.1, 103.1, 104.0, 104.4, 149.3], "iao_charge": 1.16, "iao_charge_in_the_clean_stack": 1.45}, {"atom": "Zn38", "bonds_angstrom": {"O78": 1.985, "O74": 1.995, "O93": 1.995, "Zn48": 2.86}, "bond_angles_degrees": [94.3, 95.9, 103.2, 105.3, 105.7, 147.2], "iao_charge": 1.17, "iao_charge_in_the_clean_stack": 1.45}, {"atom": "Zn33", "bonds_angstrom": {"O79": 1.983, "O76": 1.986, "O87": 1.994}, "bond_angles_degrees": [103.7, 106.6, 107.2], "iao_charge": 1.17, "iao_charge_in_the_clean_stack": 1.45}], "distances_across_the_defect_angstrom": {"Zn48–Zn30": 2.84, "Zn48–Zn38": 2.86, "Zn48–Zn33": 2.86, "Zn38–Zn33": 2.9, "Zn30–Zn33": 2.92, "Zn30–Zn38": 2.98}, "new_bonds_angstrom": {"Zn30–Zn48": 2.84, "Zn38–Zn48": 2.86}, "largest_move_of_a_host_atom_angstrom": {"within 5 Å": 0.23, "beyond": 0.09}, "localised_orbitals": [{"eV": 0.63, "spin": "both", "filling": 1.0, "share_on_the_near_atoms": 0.82, "largest_shares": {"Zn48": 0.13, "Zn30": 0.12, "Zn38": 0.12, "Zn33": 0.12}}], "included_correction_for_periodic_images_eV": 0.0, "near_atoms_angstrom": {"Zn48": [-0.82, 0.55, 1.44], "Zn30": [-0.87, 0.6, -1.4], "Zn33": [0.01, -1.79, 0.02], "Zn38": [1.7, 0.57, 0.09], "O79": [-0.91, -2.53, -1.57], "O95": [-0.07, 0.07, -3.12], "O98": [0.02, -0.04, 3.12], "O78": [2.74, 0.02, -1.51], "O77": [-0.93, 2.59, -1.52], "O74": [1.85, 2.55, 0.08], "O76": [1.84, -2.57, 0.05], "O96": [-0.9, 2.54, 1.69], "O87": [-0.87, -2.6, 1.62], "O70": [-2.78, 0.05, -1.56], "O86": [-2.74, 0.01, 1.65], "O93": [2.78, -0.03, 1.66], "Zn34": [0.0, 3.25, 0.08]}}, "change of HSE06's formation energy in a cell of twice the area, eV": 0.0}], "to_add_to_HSE06's_formation_energies_eV": {"with O from ZnO that is in equilibrium with the element Zn": -3.1}, "charges_tried_and_not_held": {"HSE06": {"−1": "an electron lay in the stack's own empty states, wholly or in part"}}, "agreement_of_the_functionals": {"formation_energies_of_one_sign": "2 of 3"}, "run_times": ["r²SCAN relaxation in our DFT code (253 atoms): 73 s on 16 vCPUs (AMD EPYC).", "search of the defect's forms with the learned potential PET-MAD, 2 runs (252 atoms): 146 to 305 s each on 16 vCPUs (AMD EPYC).", "r²SCAN single point with a search for lower states in our DFT code (253 atoms): 106 s on 16 vCPUs (AMD EPYC).", "r²SCAN rough single points on the proposed forms in our DFT code, 2 runs (252 atoms): 48 to 83 s each on 16 vCPUs (AMD EPYC).", "r²SCAN relaxation in our DFT code, 10 runs (252 atoms): 10 to 17 s each on one H100.", "relaxations with a learned potential, and not DFT, 6 runs (252 atoms): 6 to 16 s each on one shared H100.", "r²SCAN single point with a search for lower states in our DFT code, 3 runs (252 atoms): 11 to 13 s each on one H100.", "HSE06 relaxation in our DFT code (253 atoms): 286 s on 16 vCPUs (AMD EPYC).", "HSE06 single point with a search for lower states in our DFT code (253 atoms): 45 s on one H200.", "HSE06 relaxation in our DFT code, 7 runs (252 to 505 atoms): 13 to 57 s each on one H100.", "HSE06 single point with a search for lower states in our DFT code, 7 runs (252 atoms): 33 to 37 s each on one H100.", "HISS single point with a search for lower states in our DFT code, 3 runs (252 atoms): 45 to 46 s each on one H100.", "HISS single point with a search for lower states in our DFT code (253 atoms): 56 s on one H200.", "TASK single point with a search for lower states in our DFT code, 3 runs (252 atoms): 11 to 13 s each on one H100.", "TASK single point with a search for lower states in our DFT code (253 atoms): 144 s on 16 vCPUs (AMD EPYC).", "HSE06 relaxation in our DFT code (506 atoms): 1,159 s on 60 vCPUs (Intel Xeon)."]}